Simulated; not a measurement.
{"formula": "Ga2O3", "space_group": "C2/m", "property": "point defect", "of": {"defect": "interstitial K"}, "method": {"name": "r²SCAN supercell at one k-point, searched from several starting structures in PBEsol, relaxed in VASP, given its energies by single points in our DFT code, corrected for its size, and set against HSE06's band edges, with VASP's changes of energy in a larger supercell of 160 atoms", "program": "VASP 6.6.1 for the supercells' structures, with our DFT code for their energies, our DFT code for the band edges and the permittivity, and pydefect 0.10.1 for the correction", "known_error": "This sort of defect wasn't checked systematically, but donors' levels deeper than 0.1 eV were 0.4 eV from measured ones on average, and anion vacancies' 0.6 eV; formation energies were 0.5 eV off for Schottky and Frenkel pairs, nearly all in halides, and a like calculation of neutral oxygen vacancies was 0.8 eV off; those tests had no larger supercell. All those tests but the oxygen vacancies' had VASP's energies for the supercells, and not our DFT code's. The cells weren't relaxed again in our DFT code, which would usually change the energies only slightly."}, "notes": ["Charges from +1 to −1 were calculated, in a supercell of 80 atoms whose images lie 9.5 Å apart. There, at one mean-value k-point, away from Γ, VASP relaxed 21 defect structures with PBEsol, and then, with r²SCAN, the best at each charge that the defect held. A relaxation stops, often at its first step in the second functional, once it is predicted to gain under 4 meV more in the first or 8 meV in the second, and that gain is counted. One that runs out of steps may have up to 50 meV left. The size correction (after Kumagai and Oba) uses a static permittivity of 10.0 to 12.4 by axis.", "O₂ is taken as no richer than at 1000 K and 1 bar, and all else is at 0 K.", "Only its likeliest places were calculated, so a lower one may have been missed. Only the nearest neighbours are listed, so longer bonds may be left out. HSE06 often makes so wide a gap too narrow, by a few tenths of an eV or, in the widest, by over 2 eV, so levels may lie further from one edge or both than is given, and one just inside the true gap may be missed. The edges' error also passes into the formation energies of charged states, and of those with a shallow or localised carrier.", "The remaining notes are on the crystal's structure and ground state.", "The gap in r²SCAN is typically 20 to 30% too narrow, by our tests."], "values": {"host_band_gap_eV": 4.18, "stable_charges": [1, 0], "transition_levels": [{"charges": "+1/0", "above_valence_band_eV": 4.15, "below_conduction_band_eV": 0.03, "kind": "shallow donor"}], "formation_energy_with_fermi_level_at_valence_band_top_eV": {"+1": 2.44, "0": 6.59}, "formation_energy_with_fermi_level_in_mid_gap_eV": 4.53, "growth_for_these_energies": {"favours_the_defect": "most", "chemical_potentials_from_elements_at_0_K_eV": {"K": -1.51}, "in_equilibrium_with": ["solid GaO from our own calculations", "solid KGa₁₁O₁₇ (structure by analogy)"]}}, "structure": {"cell": {"a": 12.255, "b": 3.039, "c": 5.808, "beta": 103.81}, "sites": [["Ga", "4i", 0.0905, 0, 0.2948], ["Ga", "4i", 0.3413, 0, 0.1855], ["O", "4i", 0.1642, 0, 0.6092], ["O", "4i", 0.1733, 0, 0.0635], ["O", "4i", 0.4963, 0, 0.7562]], "relaxed_in": "r²SCAN", "starting_structure": "a measured one from the Crystallography Open Database"}, "ground_state": {"method": "r²SCAN", "program": "our DFT code", "energy_above_hull_meV_per_atom": 0, "magnetic_order": "none"}, "notes_on_the_results": {"notes": ["Aligned by the mean electrostatic potential, HSE06's valence-band top lies 0.85 eV below r²SCAN's, and its conduction-band bottom 0.33 eV above r²SCAN's, whose gap is 3.00 eV with the supercell's settings. Unless it is said below, a deep level stays put while those edges move, so its depth changes by that edge's shift.", "The formation energies and levels are from single points in our DFT code with r²SCAN, at the same k-point, on the structures that VASP relaxed: the perfect cell's and the defect's at a charge of +1. The elements' energies are our DFT code's too, as the chemical potentials are. The structures, the spins, the orbitals that decide which states count, the band masses and the changes in the larger supercell are VASP's. So are r²SCAN's own gap and band edges above.", "With r²SCAN, VASP also relaxed the states that are stable or nearly so in a larger supercell, of 160 atoms whose images lie 12.2 Å apart, and corrected them likewise. That changed their energies by +0.27 eV at +1. The results include those changes, while the structures and any other state's energy are the first cell's. Counting from the valence-band top, the first cell alone gave (+1/0) shallow, about 0.03 eV from the conduction-band bottom by a hydrogen-like model. A still larger cell might move the formation energy by up to as much again, either way.", "The level (+1/0) is shallow: no deeper state of its electron was found by a search that began in PBEsol, and a hydrogen-like model with a calculated band mass of 0.26 free-electron masses binds it by roughly 0.03 eV.", "At a charge of +1, it has 4 O at 2.20 to 2.43 Å, and one Ga atom has moved 1.4 Å away from it.", "From its element at 0 K, whatever else that would form, it costs 1.51 eV less.", "The functionals r²SCAN, HSE06 and DD-RSH-CAM agree that this defect can turn positive (a donor level), and that it is stable at a charge of +1 and 0. A level counts here however deep it is, and needn't dope the crystal. The one level that can be compared is (+1/0): r²SCAN, HSE06 and DD-RSH-CAM make it shallow by the same hydrogen-like model, and differ by under 1% of the gap. These results aren't independent: each hybrid starts from r²SCAN's structures and spins and tries no other charge, and r²SCAN takes HSE06's band edges. The programs differ too, since r²SCAN's energies are our DFT code's and a hybrid's are VASP's, which can account for part of any disagreement."]}, "run_times": {"this_property": ["Our DFT code, r²SCAN single point, 3 runs: from 14 s (10 atoms, 96 k-points) to 1.8 min (81 atoms, 1 k-point, charged cell) on 4 vCPUs (Intel Xeon), summing to 3.2 min.", "Our DFT code, HSE06 single point with band energies (10 atoms, 72 k-points, bands at 5 k-points): 32 s on 16 vCPUs (Intel Xeon).", "Our DFT code, r²SCAN single point with band energies (10 atoms, 200 k-points, bands at 4 k-points): 5 s on 4 vCPUs (Intel Xeon).", "Our DFT code, r²SCAN DFPT Γ-point phonons, permittivity and Born charges with their ground state (10 atoms, 96 k-points, further k-points of its own for the field's response): 20 s on 16 vCPUs (Intel Xeon).", "pydefect, finite-size charge corrections, 21 runs: 2 to 4 s each on 4 vCPUs (AMD EPYC), summing to 59 s.", "Its runs, timed or not, include those on the perfect crystal, and any on an element, but not those behind its hull of competing phases."]}}